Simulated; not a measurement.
{"formula": "KCoMnS3", "space_group": "P2_1/m", "property": "refractive index and optical absorption", "method": {"name": "r²SCAN by independent particles, moved to HSE06's gap, without excitons, local fields, phonons or spin–orbit coupling", "program": "dft", "known_error": "We have no test on magnets, and in our tests on 54 other crystals with direct gaps over 1.2 eV, it missed the refractive index measured below the gap by 3% on average."}, "notes": ["HSE06 can open a false gap in a magnetic chalcogenide, pnictide or intermetallic compound of V, Cr, Fe, Co or Ni that is really a metal, or make a real gap far too wide: in one of our tests three times the measured one.", "The onsets share the error of HSE06's gap. In our tests on 44 magnetic insulators of 3d metals, HSE06 missed the measured gap, mostly an edge of absorption, by 0.7 eV on average, and was usually too wide.", "The remaining notes are on the crystal's structure and ground state.", "r²SCAN's large moments can open a gap in a chalcogenide or pnictide of Fe, Co or Ni that is really a metal, as FeSe is, though a real gap may also be over twice as wide.", "r²SCAN can choose the wrong magnetic order, or give one to a crystal that really has none."], "caution": "Some of these results are doubtful; see the notes after them.", "values": {"refractive_index_at_long_wavelengths": 2.69, "electronic_permittivity": 7.38, "refractive_index_at_589_nm": 2.71, "refractive_index_at_589_nm_by_polarisation": {"at 49° from c": 1.87, "at 33° from a": 2.35, "along b": 3.91}, "birefringence_at_long_wavelengths": 0.786, "birefringence_at_589_nm": 2.038, "abbe_number": null, "onset_of_direct_absorption_at_1_per_μm_eV": 1.41, "onset_above_band_gap_eV": 0.8, "onset_of_direct_absorption_at_10_per_μm_eV": 1.43, "direct_absorption_at_589_nm_per_μm": 5.2, "efficiency_of_an_ideal_solar_cell_0.5_μm_thick_by_direct_absorption_percent": 9.6}, "structure": {"cell": {"a": 8.407, "b": 3.556, "c": 9.391, "beta": 106.64}, "sites": [["K", "2e", 0.1931, 0.25, 0.221], ["Co", "2e", 0.0887, 0.25, 0.6037], ["Mn", "2e", 0.6435, 0.25, 0.1193], ["S", "2e", 0.1575, 0.25, 0.8548], ["S", "2e", 0.5288, 0.25, 0.8436], ["S", "2e", 0.8142, 0.25, 0.4943]], "relaxed_in": "r²SCAN", "starting_structure": "a calculated one from the Alexandria database"}, "ground_state": {"method": "r²SCAN", "program": "dft", "energy_above_hull_meV_per_atom": 48, "magnetic_order": "antiferromagnetic"}, "notes_on_the_results": {"notes": ["Every transition is moved up by 0.87 eV, which makes the least direct gap 1.41 eV, as in HSE06. The band gap in HSE06 is 0.61 eV, and without phonons nothing is absorbed between the two.", "The transition across r²SCAN's least direct gap is weak: its Kane energy 2|p|²/m is 0.12 eV, as a mean over polarisations. That is summed over the 2 transitions within about 0.03 eV of the lowest. No transition at that point up to 3.0 eV higher has a mean Kane energy of 1 eV. But absorption is strong just above that gap, so the transition across the least direct gap doesn't describe the edge.", "The polarisations' onsets lie close together: their spread, from where one reaches 1 per μm to where all do, is 0.04 eV.", "Up to 8 eV, the mean ε₂, smoothed by 0.1 eV, has 6 peaks, of which the lowest in energy and the most prominent are 7.8 at 1.5 eV, 5.3 at 3.8 eV, 4.3 at 5.4 eV and 4.5 at 7.4 eV.", "Light of 589 nm lies above the direct gap, so the index there is the real part of a complex one, which we haven't tested and which can change fast with the wavelength. The mean index rises by 0.6495 from 656 to 486 nm, for an Abbe number of 2.7, which doesn't count, since the crystal absorbs at or near those wavelengths.", "The mean indices, the absorption, its onsets and the efficiency are from n and k averaged over the three principal polarisations, whose permittivities are the eigenvalues of the complex tensor. The electronic permittivity is the mean of those eigenvalues in the static limit, and so needn't be the mean index squared. At 589 nm the three polarisations have indices of 1.87, 2.35 and 3.91, and coefficients 4πk/λ of 2.8, 0.66 and 12 per μm. Where the polarisations differ much, a real film or powder can be far from their mean, depending on its grains' size and orientation.", "Sunlight (AM1.5G) offers 62.0 mA/cm² above the band gap of 0.61 eV, of which a film 500 nm thick on a mirror, with no reflection at its front, absorbs 32.5 by direct transitions. With only the radiative loss of a perfect absorber with that gap, a film's efficiency would be 9.6%. With so indirect a gap a real film also absorbs with a phonon's help, as silicon does, and could be far more efficient. That is as uncertain as the absorption near the edge.", "The shift exceeds the gap that it corrects, so the strength of the absorption near the edge is uncertain. Where that absorption is strong, the index is uncertain too, even at long wavelengths. In a magnet one shift for all transitions is crude, and those within an ion's own shell, which colour many such crystals, are missing.", "The remaining notes are on the crystal's structure and ground state.", "The crystal's relaxation moved far from the starting structure."]}, "run_times": {"this_property": ["HSE06 single point with band energies (24 atoms, 18 k-points, bands at 10 k-points, spin-polarised): 2.0 min on 16 vCPUs (Intel Xeon).", "HSE06 single point with band energies (24 atoms, 18 k-points, bands at 10 k-points, spin-polarised): 79 s on 32 vCPUs (Intel Xeon).", "PBEsol+U single point, 2 runs (24 atoms, 6 k-points, spin-polarised): 19 to 24 s each on 4 vCPUs (Intel Xeon).", "PBEsol+U search for the lowest filling of the orbitals (24 atoms, 6 k-points, spin-polarised, light settings): 3.3 min on 4 vCPUs (Intel Xeon).", "r²SCAN single point with independent-particle optics (24 atoms, 84 k-points, 42-point k-mesh for the optics, 259 bands, k·p interpolation between the k-points, spin-polarised): 2.3 min on 16 vCPUs (Intel Xeon).", "r²SCAN single point with independent-particle optics (24 atoms, 84 k-points, 1 k-point for the optics, 75 empty bands, spin-polarised): 1.8 min on 16 vCPUs (Intel Xeon).", "Together these used 2.6 vCPU-hours."]}}